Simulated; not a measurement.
{"formula": "CaBi2", "space_group": "Cmcm", "property": "relaxed structure and ground state", "method": {"name": "HSEsol", "program": "dft", "in_general": "The crystal is relaxed with density functional theory in a plane-wave PAW code, using HSEsol, a hybrid of PBEsol with a quarter of exact exchange at short range, with spin. DFT starts from a learned potential's guess (PET-MAD or PET-OMat) where that lies near the starting structure, and from the starting structure too where the guess goes far. A few collinear magnetic orders are tried wherever a moment survives, and the relaxation keeps the starting symmetry unless such an order lowers it. All this is at 0 K, for perfectly ordered crystals, without zero-point energy, spin–orbit coupling, a Hubbard U or long-range dispersion forces. Here r²SCAN relaxes each crystal first and searches its magnetic orders. HSEsol then relaxes it again on a coarser k-mesh, and its energy is corrected to the usual mesh by the change that r²SCAN shows between the two. In HSE06, where we tested it, that leaves an error of about 2 meV per atom in an insulator, and up to 20 in a metal. Where both functionals give a crystal no moments and a gap of over 0.15 eV, and r²SCAN shows that the coarser mesh displaces its structure, that is corrected in the same way.", "caveats": ["HSEsol keeps HSE06's screening length, which HSE06's authors chose partly by its agreement with 13 solids' measured band gaps."]}, "notes": ["HSEsol began from r²SCAN's result, and ran on a coarser k-mesh. Its energy is corrected to the usual mesh by the change that r²SCAN shows between the two, which in a metal leaves it uncertain by 5 to 20 meV per atom."], "structure": {"cell": {"a": 4.734, "b": 16.895, "c": 4.485}, "sites": [["Ca", "4c", 0, 0.1002, 0.25], ["Bi", "4c", 0, 0.4352, 0.25], ["Bi", "4c", 0, 0.7425, 0.25]], "relaxed_in": "HSEsol", "starting_structure": "a measured one from the Crystallography Open Database", "before_relaxation": {"space_group": "Cmcm", "cell": {"a": 4.697, "b": 17.069, "c": 4.613}, "sites": [["Ca", "4c", 0, 0.0974, 0.25], ["Bi", "4c", 0, 0.4342, 0.25], ["Bi", "4c", 0, 0.7449, 0.25]]}}, "values": {"volume_Å3_per_atom": 29.89, "density_g_per_cm3": 8.48, "formation_energy_eV_per_atom": -0.622, "band_gap_eV": 0.0, "magnetic_order": "none"}, "measured": ["Measured at an unlisted temperature: a = 4.697 Å, b = 17.069 Å and c = 4.613 Å (Winiarski et al., Physical Chemistry Chemical Physics, 2016; COD 7226121). The relaxed volume is 3.0% smaller. In the measured cell, the relaxed fractional coordinates put every atom within 0.05 Å of its measured place."], "notes_on_the_results": {"notes": ["Relaxed CaBi₂: space group Cmcm, 6 atoms in the primitive cell, 29.89 Å³ per atom, 8.48 g/cm³", "Neighbours: Ca has 10 Bi at 3.32 to 3.66 Å and 2 Ca at 4.06 Å. Bi1 has 2 Bi at 3.13 Å and 6 Ca (4 at 3.32 and 2 at 3.66 Å). Bi2 has 4 Bi at 3.27 Å and 4 Ca (2 at 3.37 and 2 at 3.48 Å).", "Formation energy: −0.622 eV per atom, from fcc Ca (space group Fm-3m) and rhombohedral Bi (space group R-3m).", "Magnetism: no moments.", "r²SCAN had relaxed the crystal to 31.18 Å³ per atom.", "Band gap (HSEsol): none, so it is a metal."]}, "run_times": {"this_calculation": ["r²SCAN single point, 6 runs (6 atoms): from 6 s (48 k-points, spin-polarised) to 17 s (512 k-points) on 4 vCPUs (AMD EPYC), summing to 63 s.", "r²SCAN relaxation (6 atoms, 224 k-points, 6 steps): 15 s on 4 vCPUs (AMD EPYC).", "r²SCAN relaxation (6 atoms, 448 k-points, 4 steps): 22 s on 16 vCPUs (Intel Xeon).", "HSEsol relaxation (6 atoms, 100 k-points, 5 steps): 3.6 min on 16 vCPUs (AMD EPYC).", "Together these used 68 vCPU-minutes."]}}